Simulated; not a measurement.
{"formula": "Hf2PdSb3", "space_group": "P-4m2", "property": "surface energy and work function", "of": {"face": "(1 0 0)", "terminations": ["HfPdSb, with HfSb2 at 1.97 Å beneath it as cut", "HfSb2, with HfPdSb at 1.97 Å beneath it as cut"]}, "method": {"name": "r²SCAN on a slab", "program": "dft", "known_error": "In our r²SCAN tests, work functions were 0.2 eV too low on average and up to 0.7 (37 faces of 16 crystals), and five elements' mean surface energies within 21% of measurement; compounds' are untested."}, "notes": ["The surface stress is rough: in our test on one face of a metal, it went from 0.8 to 1.9 N/m with the mesh and the thickness.", "The cut breaks 14.8 Hf–Sb (2.96 to 2.99 Å), 5.9 Pd–Sb (2.78 Å) and 3.0 Hf–Pd (2.99 Å) bonds per nm², for the two new faces together.", "The slab's two sides differ, so its energy and stress are their means, and any pair of numbers is in the order of the terminations.", "The slab is bare and stoichiometric. A learned potential (PET-OMat) chose its cut and starting positions, from which r²SCAN relaxed it, with its middle held. A reconstruction may have been missed, and no other thickness was tried.", "The values leave out spin–orbit coupling."], "values": {"mean_surface_energy_J_per_m2": 1.28, "work_function_eV": [4.41, 4.39], "mean_tensile_surface_stress_averaged_over_directions_N_per_m": 0.5, "outer_atoms_move_out_from_slab_middle_A": [{"Hf": -0.21, "Pd": 0.12, "Sb": 0.01}, {"Hf": -0.43, "Sb": {"least": 0.0, "greatest": 0.13}}]}, "structure": {"cell": {"a": 3.934, "c": 8.568}, "sites": [["Hf", "2g", 0, 0.5, 0.2622], ["Pd", "1a", 0, 0, 0], ["Sb", "1b", 0.5, 0.5, 0], ["Sb", "2g", 0, 0.5, 0.6209]], "relaxed_in": "r²SCAN", "starting_structure": "a calculated one from the Materials Project", "slab": {"atoms": 24, "thickness_A": 15.7, "surface_cell": {"a": 3.93, "b": 8.57, "gamma": 90.0}}}, "ground_state": {"method": "r²SCAN", "program": "dft", "energy_above_hull_meV_per_atom": 91, "magnetic_order": "none"}, "notes_on_the_results": {"notes": ["Another cut of this face gives 1.25 J/m²."]}, "run_times": {"this_property": ["The learned potential PET-OMat, first guess at the structure, which DFT may not use (6 atoms): 11 s on 4 vCPUs (AMD EPYC).", "The learned potential PET-OMat, screening and relaxations of candidate slabs, 3 runs (at most 112 atoms): from 48 s (1 face) to 2.9 min (12 faces) on 16 vCPUs, summing to 4.5 min.", "r²SCAN relaxation in a fixed cell, 5 runs (cell with vacuum): from 71 s (24 atoms, 50 k-points, 6 steps) to 5.1 min (48 atoms, 20 k-points, 9 steps) on 16 vCPUs (AMD EPYC), summing to 13 min.", "r²SCAN single point, 6 runs: from 37 s (12 atoms, 952 k-points) to 2.8 min (48 atoms, 56 k-points, cell with vacuum) on 16 vCPUs (AMD EPYC), summing to 9.5 min.", "r²SCAN single point (6 atoms, 1,666 k-points): 65 s on 4 vCPUs (AMD EPYC).", "r²SCAN single point, 3 runs: from 79 s (6 atoms, 1,596 k-points) to 5.3 min (12 atoms, 784 k-points) on 4 vCPUs (AMD EPYC), summing to 8.0 min.", "Together these used 7.7 vCPU-hours.", "These runs were for 5 cuts of its faces together."]}}